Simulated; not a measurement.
{"formula": "CaMgBr4", "space_group": "C2/m", "property": "orbital make-up of the electronic states", "method": {"name": "r²SCAN+rVV10, with Löwdin's projections of the states", "program": "our DFT code", "known_error": "In our tests on 61 crystals, our DFT code and VASP agreed within 0.05 eV on a centre and 1 point on a share nine times in ten, but another choice of orbitals often changes a share by 10 to 60% of itself, and typically moves a centre by 0.1 eV, or by 0.3 for an early metal's d and 0.7 for a metal's p."}, "notes": ["Our DFT code projects the states on free atoms' orbitals, made orthogonal by Löwdin's method, and our own script averages over energy, so counts and shares are approximate.", "A shell's centre is the mean energy of the middle 80% of its filled states, over all its element's atoms, and its marks are the means around their 10% and 90% points. Its count includes its share of the bonds, so a formally empty shell has one too.", "Energies are from the valence-band top, and states are counted down to −17 eV. A shell may have gaps between its marks, so its centre is a mean and needn't be a level. Weight in a distant band can pull a mark far out, and the centre too.", "The shares of the highest filled and the lowest empty state are means over any states that are degenerate with them. Those within 0.3 eV can differ, since a flatter band nearby can outweigh that state.", "The empty d shell of Ca is projected on for the shares, and not for the counts.", "The d shell of Ca is wide enough to take in part of the neighbours' states, so its weight in the filled states can be too high.", "These states are calculated without spin–orbit coupling, which would split Br 4p.", "The remaining notes are on the crystal's structure and ground state.", "The gap of a halide in r²SCAN+rVV10 is typically 25 to 35% too narrow, by our tests."], "caution": "Some of these results are doubtful; see the notes after them.", "structure": {"cell": {"a": 14.31, "b": 4.009, "c": 7.01, "beta": 118.88}, "sites": [["Ca", "2a", 0, 0, 0], ["Mg", "2d", 0, 0.5, 0.5], ["Br", "4i", 0.1209, 0, 0.769], ["Br", "4i", 0.3767, 0, 0.6895]], "relaxed_in": "r²SCAN+rVV10", "starting_structure": "a calculated one from the Alexandria database"}, "values": {"filled_shells": {"Br 4p": {"electrons_per_atom": 5.7, "centre_eV": -1.4, "lower_mark_eV": -2.7, "upper_mark_eV": -0.5}}, "shares_within_0.3_eV_of_the_valence_band_top_percent": {"Br 4p": 99, "Ca 3d": 1, "the rest": 1}, "shares_within_0.3_eV_of_the_conduction_band_bottom_percent": {"Ca 3d": 29, "Br 4p": 7, "the rest": 64}, "shares_of_the_highest_filled_state_percent": {"Br 4p": 99, "the rest": 1}, "shares_of_the_lowest_empty_state_percent": {"Ca 3d": 17, "Br 4p": 5, "the rest": 77}}, "ground_state": {"method": "r²SCAN+rVV10", "program": "our DFT code", "energy_above_hull_meV_per_atom": 19, "magnetic_order": "none"}, "notes_on_the_results": {"notes": ["The rest of the states lies in shells that aren't named, such as most elements' outer s, or in no orbital, as between the atoms. At the conduction-band bottom it is so large that the named shells are a poor description. Most metals' empty p shells aren't projected on, so their neighbours' counts and shares take in part of that weight."]}, "run_times": {"this_property": ["Our DFT code, r²SCAN+rVV10 single point with density of states, 2 runs (6 atoms, 196 k-points, 2,025-point k-mesh for the density of states): 19 to 27 s each on 16 vCPUs (Intel Xeon).", "Of these, the runs added for the analysis of the shells (methods run: r²SCAN+rVV10) used 5.1 vCPU-minutes.", "Of these, the runs added for the analysis of the band edges (methods run: r²SCAN+rVV10) used 7.2 vCPU-minutes.", "A calculation may also rest on runs that weren't added for it."]}}